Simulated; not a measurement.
{"formula": "PbAt2", "space_group": "R-3m", "property": "effective masses", "method": {"name": "r²SCAN+rVV10 without spin–orbit coupling or phonons, as the bare bands' conductivity masses, averaged over each edge's carriers at 300 K", "program": "The DFT code and BoltzTraP2 26.3.1", "known_error": "In our tests on two lead chalcogenides, of whose gaps spin–orbit coupling takes much, masses without it were about four times the measured ones or more."}, "notes": ["A carrier's mass is the harmonic mean over directions.", "The distance to the next band is the least at one k-point, among the states within 0.1 eV of the edge.", "Coordinates of k are in the reciprocal axes of the conventional cell.", "The remaining notes are on the crystal's structure and ground state.", "Nearly all the compounds of At from which the hull is built are copies of like elements' compounds, so a missing competing phase is likelier than usual.", "Spin–orbit coupling, left out unless a result names it, is strong in At. In our r²SCAN tests it raised four astatides' formation energies by 0.2 eV per At atom, lowered KAtF₄'s by as much, and narrowed the astatides' gaps by up to 0.9 eV.", "The ground state's two gaps alone don't show whether spin–orbit coupling has inverted the bands.", "Without spin–orbit coupling, the gap in r²SCAN+rVV10 of a compound of Pb, Bi or Po can be far wider than the real one, as it is in PbTe and Bi₂Te₃.", "With spin–orbit coupling a gap in r²SCAN+rVV10 is usually too narrow, unless the bands are inverted, so it needn't be nearer the real one than the gap without."], "caution": "Some of these results are doubtful; see the notes after them.", "values": {"electron_mass_mₑ": 0.24, "electron_masses_by_direction_mₑ": {"in the ab plane": 0.19, "along c": 0.57}, "electron_density_of_states_mass_mₑ": 0.26, "effective_density_of_conduction_states_at_300_K_per_cm3": 3.3e+18, "conduction_bottom_at": "zone-boundary point k = (0, 0, 1.5)", "distance_to_the_next_conduction_band_eV": 1.19, "hole_mass_mₑ": 0.68, "hole_masses_by_direction_mₑ": {"in the ab plane": 0.9, "along c": 0.46}, "hole_density_of_states_mass_mₑ": 0.7, "effective_density_of_valence_states_at_300_K_per_cm3": 1.5e+19, "valence_top_at": "zone-boundary point k = (0, 0, 1.5)", "distance_to_the_next_valence_band_eV": 0.61}, "structure": {"cell": {"a": 4.606, "c": 21.919}, "sites": [["Pb", "3a", 0, 0, 0], ["At", "6c", 0, 0, 0.2433]], "relaxed_in": "r²SCAN+rVV10", "starting_structure": "a guess, made by putting other elements into another crystal's structure, with its cell estimated from like compounds, by learned potentials and a fit to DFT's volumes"}, "ground_state": {"method": "r²SCAN+rVV10", "program": "dft", "energy_above_hull_meV_per_atom": 0, "magnetic_order": "none"}, "notes_on_the_results": {"notes": ["Spin–orbit coupling, which is left out, takes much of HSE06's gap, so the real masses may be far from these, and even several times lighter.", "Spin–orbit coupling may invert these bands, which would make these masses false."]}, "run_times": {"this_property": ["r²SCAN+rVV10 single point with band energies, 6 runs (3 atoms, 108 k-points): from 6 s (bands at 60 k-points) to 15 s (bands at 320 k-points) on 4 vCPUs (AMD EPYC), summing to 69 s.", "BoltzTraP2, band interpolation and Boltzmann transport (3 atoms, 2 bands, 611 irreducible k-points): 32 s on 4 vCPUs (AMD EPYC).", "Together these used 6.7 vCPU-minutes."]}}